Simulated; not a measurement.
{"formula": "InBrF2", "space_group": "C2/m", "property": "effective masses", "method": {"name": "r²SCAN+rVV10 without spin–orbit coupling or phonons, as the bare bands' conductivity masses, averaged over each edge's carriers at 300 K", "program": "The DFT code and BoltzTraP2 26.3.1", "known_error": "In our tests against HSE06 with spin–orbit coupling, r²SCAN's mean masses were 8% off for the electrons of 12 semiconductors and 13% off for the holes of nine, which were mostly too light."}, "notes": ["The layers lie in the ab plane.", "A carrier's mass is the harmonic mean over directions.", "The distance to the next band is the least at one k-point, among the states within 0.1 eV of the edge.", "Values are capped at 50 mₑ. A heavier mass is only rough, and the interpolation's noise can make it far too light.", "Coordinates of k are in the reciprocal axes of the conventional cell.", "The remaining notes are on the crystal's structure and ground state.", "The gap of a halide in r²SCAN+rVV10 is typically 25 to 35% too narrow, by our tests."], "values": {"electron_mass_mₑ": 0.45, "electron_masses_by_direction_mₑ": {"at 9° from [101]": 0.36, "along b": 0.43, "at 11° from [10−1]": 0.65}, "electron_mass_within_layers_mₑ": 0.43, "electron_density_of_states_mass_mₑ": 0.46, "effective_density_of_conduction_states_at_300_K_per_cm3": 7.7e+18, "conduction_bottom_at": "Γ", "distance_to_the_next_conduction_band_eV": 1.93, "hole_mass_mₑ": 2.7, "hole_masses_by_direction_mₑ": {"at 3° from [10−1]": 1.2, "at 2° from [101]": 4.4, "along b": "over 50"}, "hole_mass_within_layers_mₑ": 3.5, "hole_density_of_states_mass_mₑ": 7.4, "effective_density_of_valence_states_at_300_K_per_cm3": 5.1e+20, "valence_top_at": "near k = (0.55, 0, −0.46)", "distance_to_the_next_valence_band_eV": 0.05}, "structure": {"cell": {"a": 5.504, "b": 11.196, "c": 5.408, "beta": 97.74}, "sites": [["In", "4g", 0, 0.1659, 0], ["Br", "4i", 0.2349, 0, 0.2799], ["F", "8j", 0.2097, 0.2998, 0.2068]], "relaxed_in": "r²SCAN+rVV10", "starting_structure": "a calculated one, made by putting other elements into a structure from the Materials Project or the Crystallography Open Database and relaxing it with the learned potential PET-OMat"}, "ground_state": {"method": "r²SCAN+rVV10", "program": "dft", "energy_above_hull_meV_per_atom": 66, "magnetic_order": "none"}, "notes_on_the_results": {"notes": ["Holes, whose edge lies at a point near k = (0.55, 0, −0.46): 1.16 mₑ at 3° from [10−1], 4.38 at 2° from [101] and 700 along b, with a harmonic mean of 2.74. Within the layers the mass runs from 1.78 mₑ along a to 700 along b, with a harmonic mean of 3.55, or 3.43 with the heavier counted as 50. Their density-of-states mass, with all bands and valleys, is 7.41 mₑ. At the edge's own wavevector, the next band lies 0.24 eV lower. Among the states within 0.1 eV of the edge, that vertical distance falls to about 0.05 eV."]}, "run_times": {"this_property": ["r²SCAN+rVV10 single point with band energies, 5 runs (8 atoms, 64 k-points): from 6 s (bands at 110 k-points) to 16 s (bands at 320 k-points) on 16 vCPUs (Intel Xeon), summing to 49 s.", "r²SCAN+rVV10 single point with band energies (8 atoms, 64 k-points, bands at 1 k-point): 10 s on 4 vCPUs (Intel Xeon).", "BoltzTraP2, band interpolation and Boltzmann transport (8 atoms, 3 bands, 626 irreducible k-points): 8 s on 4 vCPUs (AMD EPYC).", "Together these used 14 vCPU-minutes."]}}